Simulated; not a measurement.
{"material": "amorphous Co₅₀Ti₅₀", "nominal_atomic_percent": {"Co": 50, "Ti": 50}, "how_its_cells_were_made": "The learned potential PET-OMat-S 1.0 cooled 4 melts of about 100 atoms (starting temperature 1500 to 1700 K) at 12 to 13 K/ps, with its pressure corrected to DFT's, to 45% of their starting temperature, and then to 300 K in a few ps. VASP, in r²SCAN at one k-point, with collinear spin from a ferromagnetic start, then relaxed each glass's atoms and volume at 0 K. So fast a quench leaves more disorder than a real glass has, and the composition may really crystallise or unmix.", "cell": "Number 1 of 4. One cell's values scatter about the glass's.", "atoms_in_the_cell": {"Co": 50, "Ti": 50}, "structure": {"method": "A learned potential's quench, relaxed in r²SCAN by VASP.", "cubic_cell_side_angstrom": 11.017, "positions_angstrom": {"Co": [[0.13, 10.56, 4.73], [2.94, 5.51, 8.25], [3.26, 10.52, 0.81], [10.28, 4.12, 3.03], [7.74, 5.81, 8.82], [5.88, 6.99, 10.56], [7.22, 4.28, 6.87], [4.39, 0.64, 9.92], [9.19, 4.44, 1.0], [8.1, 0.66, 0.9], [8.88, 1.15, 8.34], [2.88, 10.93, 4.91], [1.02, 6.8, 10.08], [5.23, 10.23, 8.12], [2.62, 5.97, 1.22], [2.26, 3.46, 1.13], [4.45, 4.67, 10.79], [5.25, 6.67, 3.91], [3.51, 2.49, 3.31], [3.57, 9.42, 6.67], [6.19, 2.48, 0.4], [2.13, 9.57, 2.99], [0.45, 9.3, 9.29], [0.63, 0.68, 8.5], [0.28, 5.37, 8.01], [8.41, 7.03, 10.98], [10.73, 6.16, 4.27], [4.48, 7.83, 8.27], [1.84, 8.44, 5.22], [7.08, 2.44, 4.9], [10.87, 1.59, 6.49], [8.67, 9.64, 9.6], [7.26, 0.15, 3.21], [0.72, 10.54, 0.91], [6.7, 6.94, 1.97], [7.07, 4.53, 2.87], [8.58, 8.72, 2.49], [10.74, 2.0, 3.87], [6.67, 3.52, 9.16], [4.04, 8.8, 4.37], [4.92, 9.28, 10.46], [3.47, 4.7, 4.58], [6.27, 8.99, 3.39], [4.58, 2.1, 5.27], [10.71, 2.78, 9.44], [6.42, 6.5, 6.61], [8.43, 8.16, 6.85], [7.39, 10.5, 7.2], [10.91, 3.88, 5.57], [5.7, 0.05, 1.05]], "Ti": [[1.75, 4.44, 10.12], [1.57, 4.16, 3.24], [8.45, 9.58, 4.75], [5.84, 0.14, 5.33], [8.99, 6.33, 2.42], [9.25, 3.26, 7.53], [4.24, 2.87, 9.36], [2.54, 6.88, 3.42], [8.52, 2.47, 2.45], [10.15, 0.33, 10.39], [3.92, 6.75, 6.07], [4.48, 4.82, 2.19], [6.37, 2.01, 7.31], [1.75, 7.64, 7.85], [7.12, 9.14, 0.7], [8.86, 1.14, 5.32], [11.0, 2.74, 0.93], [2.83, 9.81, 9.29], [1.85, 8.46, 0.81], [1.65, 1.01, 2.56], [9.21, 5.87, 6.81], [5.87, 2.18, 2.89], [6.87, 8.27, 8.84], [1.47, 5.51, 5.89], [3.95, 1.88, 1.0], [5.41, 5.51, 8.55], [4.32, 10.79, 2.98], [1.34, 3.04, 7.79], [7.66, 6.94, 4.57], [10.64, 8.0, 5.9], [0.33, 5.97, 1.21], [5.84, 4.53, 4.95], [6.95, 4.96, 0.29], [3.54, 0.96, 7.39], [10.1, 8.67, 0.49], [9.77, 10.21, 7.42], [1.84, 2.08, 5.23], [9.91, 10.97, 2.47], [5.93, 8.65, 6.04], [1.38, 10.32, 6.78], [9.92, 7.63, 8.86], [6.84, 0.28, 9.72], [9.77, 5.06, 9.9], [3.51, 6.93, 10.24], [10.99, 8.42, 3.15], [8.73, 4.19, 4.72], [3.86, 3.75, 6.77], [4.57, 8.12, 1.71], [1.89, 1.3, 10.33], [8.46, 2.58, 10.44]]}}, "density": {"method": "The volume that VASP's r²SCAN gave after the learned potential's quench.", "known_error": "Against 31 measured amorphous metals it was 3% high on average, and its root-mean-square error in a change was 9%.", "g_per_cm3": 6.63}}